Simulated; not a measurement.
{"formula": "Rb2Sn2BiP", "space_group": "P3m1", "property": "band gap", "method": {"name": "HSE06, without phonons or spin–orbit coupling, but for the values that name the coupling", "program": "dft", "known_error": "In our tests on 27 semiconductors to which it gave under 1 eV, HSE06 missed the measured gap by 0.2 eV on average."}, "notes": ["The change that spin–orbit coupling makes to the gap is from HSE06 made self-consistent with it."], "caution": "Some of these results are doubtful; see the notes after them.", "structure": {"cell": {"a": 4.283, "c": 13.381}, "sites": [["Rb", "1a", 0, 0, 0], ["Rb", "1b", "1/3", "2/3", 0.4697], ["Sn", "1c", "2/3", "1/3", 0.2601], ["Sn", "1c", "2/3", "1/3", 0.7877], ["Bi", "1a", 0, 0, 0.672], ["P", "1b", "1/3", "2/3", 0.1734]], "relaxed_in": "r²SCAN+rVV10", "starting_structure": "a calculated one from the Open Quantum Materials Database"}, "values": {"band_gap_eV": 0.06, "gap_type": "direct", "valence_top_at": "Γ", "conduction_bottom_at": "Γ", "least_direct_gap_eV": 0.06, "band_gap_with_spin_orbit_eV": 0.05, "gap_type_with_spin_orbit": "indirect, but nearly direct", "least_direct_gap_with_spin_orbit_eV": 0.07}, "ground_state": {"method": "r²SCAN+rVV10", "program": "dft", "energy_above_hull_meV_per_atom": 47, "band_gap_eV": 0.0, "band_gap_with_spin_orbit_eV": 0.0, "magnetic_order": "none"}, "notes_on_the_results": {"notes": ["In so narrow a gap the coupling may have inverted the bands, which this calculation doesn't check.", "The remaining notes are on the crystal's structure and ground state.", "The ground state's bands, in r²SCAN+rVV10, touch or overlap only slightly, and that functional can close a real gap."]}, "run_times": {"this_property": ["HSE06 single point with band energies, 3 runs (6 atoms, 98 k-points): from 37 s (bands at 3 k-points) to 60 s (bands at 4 k-points) on 16 vCPUs (Intel Xeon), summing to 2.3 min.", "HSE06+SOC single point with band energies, 9 runs (6 atoms, 98 k-points): from 5.5 min to 23 min (both of those: bands at 21 k-points) on 16 vCPUs, summing to 1.9 h.", "Together these used 31 vCPU-hours."]}}